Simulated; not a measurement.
{"series": "Wet etching of Si(OH)₃–NHBH₂, with 3 further water molecules", "what_changes": "the etchant", "about": "These values are gathered from the members' own records, and the series may have further members that aren't given here. A pair of members is compared in the methods that have both. The methods disagree on it if two put it in opposite orders, each by more than any stated margin, and it's otherwise too close to tell if one is within that margin. Signs are counted likewise. A percentage is null where the mean size is within the margin. Agreement between methods doesn't show that they're right.", "quantities": [{"quantity": "the free-energy barrier at 25 °C, in kJ/mol, as the largest rise from the separate reactants, their complex or an intermediate", "methods_and_checks": ["Each cluster is a free molecule, whose name gives the bond that breaks after a dash, or as atoms 1 and 2 of its SMILES, and one step's rate isn't a film's etch rate. The functionals' values are def2-TZVPD single points by PySCF 2.15.1, in SMD water unless another continuum is named, on B3LYP-D4's structures, which a learned potential proposed, and with B3LYP-D4's vibrations. Any CCSD(T) is Psi4 1.11's DLPNO, with MP2's correction to the basis limit and ωB97M-V's solvation. The separate reactants are the cluster alone, and the etchant with its waters, each at 1 mol/L but for water, which is pure. Every method's barrier is along the path whose top is the lowest found by ωB97M-V, though it may start from a minimum beside that path, and every method's highest free energy is on that same path, which needn't be the lowest by the other methods. These calculations missed their check against measurements. ωB97M-V's barriers are 13 kJ/mol (17%) off on average for molecules in water, and order 49 of 53 clearly different pairs rightly, but its differences are about as far off as the measured ones are large. Against films' etch rates it's 27 kJ/mol (30%) off for Si, Ge and their compounds, and 44 (54%) too low for metals' oxides. It orders only 24 of 35 clear pairs of films rightly, and wrongly makes nitride faster than silica in dilute HF, and Ge slower than Si in H₂O₂.", {"for": ["OH⁻", "H₃O⁺ (hydrolysis)", "water, helped by H₃PO₄"], "about": "Water's own path also runs in such a bath, so a barrier above water's doesn't mean that this etchant slows the step."}, {"for": ["H₃O⁺ (hydrolysis)"], "about": "H₃O⁺ has to stay beside the bond, and one of its own few waters attacks, so its barrier is probably higher than in a bath. "}, {"for": ["HF with H₃O⁺"], "about": "The etchant's parts start together, and the cost of bringing them together from a dilute bath is left out."}], "members": [{"member": "water", "note": "Associative.", "ωB97M-V": 111.9, "PBE0-D3(BJ)": 104.0, "r²SCAN-D4": 95.2, "LC-ωPBE-D3(BJ)": 109.4, "CCSD(T)": 118.5, "ωB97M-V in C-PCM": 118.1}, {"member": "OH⁻", "note": "Associative.", "ωB97M-V": 68.8, "PBE0-D3(BJ)": 74.8, "r²SCAN-D4": 73.3, "LC-ωPBE-D3(BJ)": 79.5, "CCSD(T)": 68.7, "ωB97M-V in C-PCM": 63.7}, {"member": "H₃O⁺ (hydrolysis)", "note": "Associative.", "PBE0-D3(BJ)": 95.5, "r²SCAN-D4": 92.6, "LC-ωPBE-D3(BJ)": 95.4, "CCSD(T)": 90.4, "ωB97M-V in C-PCM": 88.6}, {"member": "HF", "note": "Associative.", "ωB97M-V": 73.4, "PBE0-D3(BJ)": 69.3, "r²SCAN-D4": 60.4, "LC-ωPBE-D3(BJ)": 73.1, "CCSD(T)": 77.2, "ωB97M-V in C-PCM": 80.3}, {"member": "F⁻", "note": "Associative.", "ωB97M-V": 95.2, "PBE0-D3(BJ)": 92.5, "r²SCAN-D4": 84.0, "LC-ωPBE-D3(BJ)": 111.2, "CCSD(T)": 94.7, "ωB97M-V in C-PCM": 84.2}, {"member": "HF₂⁻", "note": "Associative.", "ωB97M-V": 73.9, "PBE0-D3(BJ)": 81.2, "r²SCAN-D4": 71.1, "LC-ωPBE-D3(BJ)": 84.2, "CCSD(T)": 79.8, "ωB97M-V in C-PCM": 78.9}, {"member": "HF with H₃O⁺", "note": "Associative. Its zero leaves out the coming together of HF and H₃O⁺ from a dilute bath, whose free energy is +21 kJ/mol by ωB97M-V at 1 mol/L, from three waters round each.", "ωB97M-V": 61.6, "PBE0-D3(BJ)": 64.4, "r²SCAN-D4": 57.6, "LC-ωPBE-D3(BJ)": 66.5, "ωB97M-V in C-PCM": 71.8}, {"member": "H₃PO₄", "note": "Direct.", "ωB97M-V": 99.5, "PBE0-D3(BJ)": 101.9, "r²SCAN-D4": 96.5, "LC-ωPBE-D3(BJ)": 102.7, "ωB97M-V in C-PCM": 101.0}, {"member": "water, helped by H₃PO₄", "note": "Direct.", "ωB97M-V": 93.0, "PBE0-D3(BJ)": 96.9, "r²SCAN-D4": 91.7, "LC-ωPBE-D3(BJ)": 95.7, "ωB97M-V in C-PCM": 94.1}]}, {"quantity": "the path's highest free energy above the separate reactants at 25 °C, in kJ/mol", "methods_and_checks": ["Each cluster is a free molecule, whose name gives the bond that breaks after a dash, or as atoms 1 and 2 of its SMILES, and one step's rate isn't a film's etch rate. The functionals' values are def2-TZVPD single points by PySCF 2.15.1, in SMD water unless another continuum is named, on B3LYP-D4's structures, which a learned potential proposed, and with B3LYP-D4's vibrations. Any CCSD(T) is Psi4 1.11's DLPNO, with MP2's correction to the basis limit and ωB97M-V's solvation. The separate reactants are the cluster alone, and the etchant with its waters, each at 1 mol/L but for water, which is pure. Every method's barrier is along the path whose top is the lowest found by ωB97M-V, though it may start from a minimum beside that path, and every method's highest free energy is on that same path, which needn't be the lowest by the other methods. These calculations missed their check against measurements. ωB97M-V's barriers are 13 kJ/mol (17%) off on average for molecules in water, and order 49 of 53 clearly different pairs rightly, but its differences are about as far off as the measured ones are large. Against films' etch rates it's 27 kJ/mol (30%) off for Si, Ge and their compounds, and 44 (54%) too low for metals' oxides. It orders only 24 of 35 clear pairs of films rightly, and wrongly makes nitride faster than silica in dilute HF, and Ge slower than Si in H₂O₂.", {"for": ["OH⁻", "H₃O⁺ (hydrolysis)", "water, helped by H₃PO₄"], "about": "Water's own path also runs in such a bath, so a barrier above water's doesn't mean that this etchant slows the step."}, {"for": ["H₃O⁺ (hydrolysis)"], "about": "H₃O⁺ has to stay beside the bond, and one of its own few waters attacks, so its barrier is probably higher than in a bath. "}, {"for": ["HF with H₃O⁺"], "about": "The etchant's parts start together, and the cost of bringing them together from a dilute bath is left out."}], "members": [{"member": "water", "ωB97M-V": 111.9, "PBE0-D3(BJ)": 104.0, "r²SCAN-D4": 95.2, "LC-ωPBE-D3(BJ)": 109.4, "CCSD(T)": 118.5, "ωB97M-V in C-PCM": 118.1}, {"member": "OH⁻", "ωB97M-V": 55.4, "PBE0-D3(BJ)": 58.9, "r²SCAN-D4": 53.9, "LC-ωPBE-D3(BJ)": 71.4, "CCSD(T)": 55.0, "ωB97M-V in C-PCM": 46.7}, {"member": "H₃O⁺ (hydrolysis)", "PBE0-D3(BJ)": 95.5, "r²SCAN-D4": 92.6, "LC-ωPBE-D3(BJ)": 95.4, "CCSD(T)": 90.4, "ωB97M-V in C-PCM": 88.6}, {"member": "HF", "ωB97M-V": 73.4, "PBE0-D3(BJ)": 69.3, "r²SCAN-D4": 60.4, "LC-ωPBE-D3(BJ)": 73.1, "CCSD(T)": 77.2, "ωB97M-V in C-PCM": 80.3}, {"member": "F⁻", "ωB97M-V": 95.2, "PBE0-D3(BJ)": 92.5, "r²SCAN-D4": 84.0, "LC-ωPBE-D3(BJ)": 111.2, "CCSD(T)": 94.7, "ωB97M-V in C-PCM": 84.2}, {"member": "HF₂⁻", "ωB97M-V": 73.9, "PBE0-D3(BJ)": 81.2, "r²SCAN-D4": 71.1, "LC-ωPBE-D3(BJ)": 84.2, "CCSD(T)": 79.8, "ωB97M-V in C-PCM": 78.9}, {"member": "HF with H₃O⁺", "ωB97M-V": 61.6, "PBE0-D3(BJ)": 64.4, "r²SCAN-D4": 57.6, "LC-ωPBE-D3(BJ)": 66.5, "ωB97M-V in C-PCM": 71.8}, {"member": "H₃PO₄", "ωB97M-V": 99.5, "PBE0-D3(BJ)": 101.9, "r²SCAN-D4": 96.5, "LC-ωPBE-D3(BJ)": 102.7, "ωB97M-V in C-PCM": 101.0}, {"member": "water, helped by H₃PO₄", "ωB97M-V": 93.0, "PBE0-D3(BJ)": 96.9, "r²SCAN-D4": 91.7, "LC-ωPBE-D3(BJ)": 95.7, "ωB97M-V in C-PCM": 94.1}]}, {"quantity": "the free energy of the whole reaction with the neutral reagent, between separate molecules with no explicit water at 25 °C, in kJ/mol", "methods_and_checks": ["Each cluster is a free molecule, whose name gives the bond that breaks after a dash, or as atoms 1 and 2 of its SMILES, and one step's rate isn't a film's etch rate. The functionals' values are def2-TZVPD single points by PySCF 2.15.1, in SMD water unless another continuum is named, on B3LYP-D4's structures, which a learned potential proposed, and with B3LYP-D4's vibrations. Any CCSD(T) is Psi4 1.11's DLPNO, with MP2's correction to the basis limit and ωB97M-V's solvation. The separate reactants are the cluster alone, and the etchant with its waters, each at 1 mol/L but for water, which is pure.", "Against eight measured equilibria, ωB97M-V's net reactions are 28 kJ/mol (109%) too favourable for the four in which HF replaces a borate's OH, and 6 (47%) off on average for the rest.", {"for": ["HF"], "about": "Against the NBS tables (Wagman et al., J. Phys. Chem. Ref. Data 11, Suppl. 2, 1982), ωB97M-V in SMD hydrates a lone HF 14 kJ/mol (43%) too weakly, and a water 4 kJ/mol (16%) too strongly, which by itself makes the side with HF too high."}], "members": [{"member": "water", "ωB97M-V": -57.4, "PBE0-D3(BJ)": -55.7, "r²SCAN-D4": -60.5, "LC-ωPBE-D3(BJ)": -55.7, "CCSD(T)": -55.9, "ωB97M-V in C-PCM": -61.4}, {"member": "HF", "ωB97M-V": -91.5, "PBE0-D3(BJ)": -88.5, "r²SCAN-D4": -96.7, "LC-ωPBE-D3(BJ)": -88.7, "CCSD(T)": -91.1, "ωB97M-V in C-PCM": -93.2}, {"member": "H₃PO₄", "ωB97M-V": -50.0, "PBE0-D3(BJ)": -48.7, "r²SCAN-D4": -52.1, "LC-ωPBE-D3(BJ)": -50.1, "CCSD(T)": -50.2, "ωB97M-V in C-PCM": -55.8}], "agreement": {"margin": 4.0, "all methods": {"on_each_member's_sign": {"agree": 3, "disagree": 0}, "on_each_pair's_order": {"agree": 3, "disagree": 0}}, "PBE0-D3(BJ) against ωB97M-V": {"on_each_member's_sign": {"agree": 3, "disagree": 0}, "on_each_pair's_order": {"agree": 3, "disagree": 0}, "mean_difference": 2.0, "mean_absolute_difference_as_percent_of_the_mean_size": 3.0, "mean_absolute_difference_in_changes_between_members_as_percent_of_their_mean_size": 4.1}, "r²SCAN-D4 against ωB97M-V": {"on_each_member's_sign": {"agree": 3, "disagree": 0}, "on_each_pair's_order": {"agree": 3, "disagree": 0}, "mean_difference": -3.47, "mean_absolute_difference_as_percent_of_the_mean_size": 5.2, "mean_absolute_difference_in_changes_between_members_as_percent_of_their_mean_size": 7.5}, "LC-ωPBE-D3(BJ) against ωB97M-V": {"on_each_member's_sign": {"agree": 3, "disagree": 0}, "on_each_pair's_order": {"agree": 3, "disagree": 0}, "mean_difference": 1.47, "mean_absolute_difference_as_percent_of_the_mean_size": 2.3, "mean_absolute_difference_in_changes_between_members_as_percent_of_their_mean_size": 7.0}, "CCSD(T) against ωB97M-V": {"on_each_member's_sign": {"agree": 3, "disagree": 0}, "on_each_pair's_order": {"agree": 3, "disagree": 0}, "mean_difference": 0.567, "mean_absolute_difference_as_percent_of_the_mean_size": 1.1, "mean_absolute_difference_in_changes_between_members_as_percent_of_their_mean_size": 4.1}, "ωB97M-V in C-PCM against ωB97M-V": {"on_each_member's_sign": {"agree": 3, "disagree": 0}, "on_each_pair's_order": {"agree": 3, "disagree": 0}, "mean_difference": -3.83, "mean_absolute_difference_as_percent_of_the_mean_size": 5.8, "mean_absolute_difference_in_changes_between_members_as_percent_of_their_mean_size": 9.9}}}]}